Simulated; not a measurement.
{"formula": "BaAu4Bi", "space_group": "F-43m", "property": "relaxed structure and formation energy", "method": {"name": "r²SCAN", "program": "dft", "known_error": "On alloys and other crystals with few anions or none in our tests, it missed measured formation enthalpies by 0.05 eV per atom and volumes by 1.5% on average. Its competing phases and elements may have used any of our builds. Put on one zero, their energies agreed within 0.13 meV per atom in nine of ten, but about one magnetic run in fifty ended in another state."}, "notes": ["A learned potential took the relaxation's first steps, and DFT finished it. No distortion of lower symmetry was looked for, except any that an order of spins or orbitals brings, so the crystal may be unstable against one.", "The values with spin–orbit coupling rest on a further run, with no atom moved. All the others leave it out.", "The hull is built from a list of measured and predicted phases of these elements, in the same method. Most of those were relaxed by a learned potential and then loosely by DFT, which in a few left the potential's cell as it was.", "In our tests the cohesive energies of 22 transition metals missed by 0.4 eV per atom on average, and a compound carries its elements' errors in proportion.", "Without spin–orbit coupling, which lowers free atoms of Tl, Pb, Bi and Po, the cohesive energy is too high.", "The states at the Fermi level are averaged over about 0.1 eV.", "The formation energy is relative to bcc Ba, fcc Au and rhombohedral Bi.", "Our list of phases has no other structure of this formula, so none was compared."], "structure": {"cell": {"a": 8.215}, "sites": [["Ba", "4a", 0, 0, 0], ["Au", "16e", 0.625, 0.625, 0.625], ["Bi", "4c", 0.25, 0.25, 0.25]], "relaxed_in": "r²SCAN", "before_relaxation": {"source": "a calculated one from the Alexandria database", "space_group": "F-43m", "cell": {"a": 8.295}, "sites": [["Ba", "4a", 0, 0, 0], ["Au", "16e", 0.6248, 0.6248, 0.6248], ["Bi", "4c", 0.25, 0.25, 0.25]]}}, "values": {"formation_energy_eV_per_atom": -0.402, "energy_above_hull_meV_per_atom": 81, "cohesive_energy_eV_per_atom": 3.4, "band_gap_eV": 0.0, "states_at_fermi_level_per_eV_per_atom": 0.31, "unenhanced_sommerfeld_coefficient_mJ_per_K2_per_mol_of_atoms": 0.73, "density_g_per_cm3": 13.59, "volume_Å3_per_atom": 23.1, "magnetic_order": "none", "formation_energy_with_spin_orbit_eV_per_atom": -0.4, "band_gap_with_spin_orbit_eV": 0.0, "states_at_fermi_level_with_spin_orbit_per_eV_per_atom": 0.44, "dimensions_of_bonding": 3, "is_polar": false, "nearest_neighbours_Å": {"Au–Au": 2.9, "Au–Bi": 3.41, "Ba–Au": 3.41}, "neighbours": {"Ba": "12 Au at 3.41 Å and 4 Bi at 3.56 Å", "Au": "6 Au at 2.90 Å, 3 Bi at 3.41 Å and 3 Ba at 3.41 Å [icosahedron]", "Bi": "12 Au at 3.41 Å and 4 Ba at 3.56 Å"}, "lowest_mixture_of_other_formulas": [{"formula": "BaAu5", "space_group": "P6/mmm", "share_of_atoms": 0.667, "formation_energy_eV_per_atom": -0.486, "structure_is_from": "the Materials Project"}, {"formula": "BaAu2Bi2", "space_group": "P2_1/m", "share_of_atoms": 0.278, "formation_energy_eV_per_atom": -0.574, "structure_is_by_analogy": true}, {"formula": "Bi", "share_of_atoms": 0.056}], "energy_above_that_mixture_meV_per_atom": 81}, "notes_on_the_results": {"notes": ["The relaxed crystal is itself among the listed phases, one built by analogy with a form of CaAu₄Bi.", "No lower state came from starting with parallel or opposed spins."]}, "run_times": {"relaxation_and_ground_state": ["The learned potential PET-MAD, first guess at the structure, which DFT may not use (6 atoms): 16 s on 4 vCPUs (AMD EPYC).", "r²SCAN single point, 8 runs: from 7 s (6 atoms, 6×6×6 k-mesh, light settings) to 43 s (12 atoms, 108 k-points, spin-polarised, light settings) on 4 vCPUs (AMD EPYC), summing to 2.2 min.", "r²SCAN relaxation (6 atoms, 7×7×7 k-mesh, 4 steps): 13 s on 4 vCPUs (AMD EPYC).", "r²SCAN single point with band energies (6 atoms, 7×7×7 k-mesh, bands at 72 k-points): 20 s on 4 vCPUs (AMD EPYC).", "r²SCAN single point with density of states (6 atoms, 5×5×5 k-mesh, 10×10×10 k-mesh for the density of states): 14 s on 4 vCPUs (AMD EPYC).", "r²SCAN+SOC single point with density of states (6 atoms, 5×5×5 k-mesh, 10×10×10 k-mesh for the density of states): 11 s on 16 vCPUs (AMD EPYC).", "Together these used 16 vCPU-minutes."]}}